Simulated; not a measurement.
{"material": "amorphous Ge₃₁Te₄₈Se₂₁", "nominal_atomic_percent": {"Ge": 31.0, "Se": 21.0, "Te": 48.0}, "how_its_cells_were_made": "A learned potential (a NEP) cooled 6 melts of about 100 atoms (starting temperature 1200 K) at 0.7 K/ps, under 0.3 GPa, and another, PET-MAD, annealed them. VASP, in r²SCAN+rVV10 without spin, then relaxed each glass's atoms and volume at 0 K. The melts were cooled under a load, which was chosen to bring six trial glasses near their measured densities. So fast a quench leaves more disorder than a real glass has, and the composition may really crystallise or unmix.", "cell": "Number 6 of 6. One cell's values scatter about the glass's.", "atoms_in_the_cell": {"Ge": 31, "Se": 21, "Te": 48}, "structure": {"method": "A learned potential's quench, last relaxed in r²SCAN+rVV10 by our DFT code.", "cubic_cell_side_angstrom": 14.922, "positions_angstrom": {"Ge": [[14.53, 2.32, 1.48], [6.08, 10.66, 12.28], [14.79, 4.51, 10.57], [1.44, 14.28, 9.65], [9.83, 12.25, 3.97], [3.02, 6.11, 11.91], [7.18, 2.8, 13.29], [12.99, 5.26, 2.91], [11.27, 12.52, 6.38], [2.29, 2.64, 13.12], [13.61, 10.68, 0.72], [8.66, 12.63, 7.12], [14.38, 7.94, 12.21], [11.68, 6.45, 14.38], [3.56, 0.05, 6.93], [12.52, 2.74, 13.13], [7.86, 7.59, 5.0], [3.66, 2.81, 4.36], [13.0, 13.14, 9.12], [4.71, 11.38, 1.77], [4.72, 12.4, 9.3], [0.81, 11.98, 2.6], [12.78, 14.26, 11.37], [5.16, 8.14, 2.6], [5.63, 5.97, 5.3], [1.57, 6.48, 3.84], [7.08, 5.76, 11.94], [6.83, 0.46, 4.91], [8.14, 1.01, 1.61], [13.67, 11.3, 13.24], [6.37, 14.0, 13.95]], "Se": [[11.01, 5.64, 1.6], [13.22, 9.85, 11.43], [13.42, 6.48, 10.61], [13.73, 12.89, 1.59], [13.95, 7.28, 14.46], [0.88, 12.43, 12.98], [3.63, 14.09, 10.56], [4.8, 12.3, 13.45], [11.69, 1.46, 11.29], [5.1, 6.63, 10.84], [0.53, 9.7, 1.83], [12.55, 1.63, 0.3], [5.52, 3.5, 5.71], [4.16, 6.07, 3.26], [14.82, 4.66, 1.53], [3.45, 0.4, 4.59], [8.5, 13.77, 12.86], [2.79, 12.87, 1.63], [6.7, 13.99, 1.4], [2.18, 4.71, 10.17], [14.71, 3.7, 12.86]], "Te": [[7.13, 3.32, 2.38], [9.37, 1.2, 5.49], [10.23, 8.58, 13.81], [4.48, 2.59, 1.81], [8.34, 11.49, 11.4], [1.93, 8.51, 11.8], [9.49, 11.8, 1.18], [6.08, 0.82, 7.58], [7.22, 12.63, 4.79], [11.15, 11.37, 8.93], [12.41, 14.79, 7.26], [0.15, 7.6, 8.02], [7.65, 3.44, 10.83], [7.1, 13.58, 9.23], [8.32, 10.0, 7.58], [10.0, 9.6, 5.36], [3.74, 12.35, 6.94], [4.15, 7.08, 7.26], [7.13, 5.09, 14.54], [12.22, 3.26, 4.46], [0.58, 12.33, 5.14], [0.43, 12.05, 8.89], [1.5, 1.38, 8.0], [1.76, 1.29, 0.54], [10.87, 4.67, 12.68], [6.63, 8.82, 14.05], [4.27, 10.01, 4.08], [7.67, 7.67, 2.29], [3.04, 4.98, 14.22], [13.74, 3.17, 8.7], [4.09, 8.91, 0.29], [13.75, 5.57, 6.63], [9.19, 1.37, 14.16], [2.0, 8.29, 6.04], [1.55, 4.15, 5.24], [13.44, 7.38, 4.3], [8.7, 7.57, 10.8], [11.17, 9.63, 1.41], [4.86, 9.92, 10.08], [8.49, 4.67, 7.4], [10.16, 0.19, 3.06], [9.4, 5.39, 4.93], [0.4, 14.78, 12.13], [13.15, 10.81, 5.37], [11.7, 12.96, 13.34], [10.22, 5.99, 9.1], [5.12, 1.21, 13.07], [14.08, 1.29, 3.82]]}}, "density": {"method": "The volume that VASP's r²SCAN+rVV10 gave after the learned potential's quench.", "known_error": "It was about 4% under the measured density in 32 chalcogenide glasses and films.", "g_per_cm3": 5.02}, "thermal_conductivity": {"method": "Calculated by the harmonic theory of Allen and Feldman, in r²SCAN+rVV10 without spin, by our plane-wave PAW DFT code. That relaxed the cell's atoms again at its volume, to 0.003 eV/Å, and found its force constants by perturbation theory, at 300 eV and Γ. They were interpolated to 4×4×4 wavevectors, with the long-ranged forces of the Born charges. A mode's diffusivity sums its couplings to the others by the heat flux, and we gave that sum's delta function a Gaussian's standard deviation of 0.31 meV, which is four spacings of the lower half of the modes. The modes have Bose–Einstein statistics, and the structure is frozen at every temperature. Anharmonicity, the long free paths of sound waves, any electrons' heat and a film's interfaces are left out.", "known_error": "It usually reads low, and it failed its check on changes. For about 35 chalcogenide glasses and films at room temperature, it gave a median of about 0.75 of the measured value, and 0.6 to 1.15 for eight in ten. Most bulk selenides read about 0.7, as did Ge₂Sb₂Te₅, the best-measured film, while one laboratory's films and two Te-rich glasses mostly read high. It followed the changes among bulk Ge–Ga–Se glasses, but among like tellurides it did worse than assuming none. Other temperatures are unchecked, and many such glasses soften or crystallise below 600 K.", "at_300_k_w_per_m_k": 0.132, "along_x_y_and_z_at_300_k_w_per_m_k": [0.127, 0.128, 0.143], "by_temperature_w_per_m_k": {"100 K": 0.124, "150 K": 0.129, "200 K": 0.131, "250 K": 0.132, "300 K": 0.132, "400 K": 0.133, "500 K": 0.133, "600 K": 0.133}}, "dielectric_response": {"method": "Perturbation theory in r²SCAN+rVV10 by our DFT code, on one shifted k-point, with the ions' part from the harmonic modes at Γ. One soft mode can dominate that part in a cell.", "known_error": "These weren't checked against measurements, and defect levels in a quenched cell's gap can inflate them. In 99 chalcogenide cells the electronic constant was a median 6% above that of a method in VASP, and the static one 9%. In this cell, the program warned that the k-points may be too few for this response.", "electronic_dielectric_constant": 12.8, "static_dielectric_constant": 24.3, "mean_born_charges_e": {"Ge": 2.26, "Se": -1.67, "Te": -0.73}}, "run_times": ["r²SCAN+rVV10 relaxation, perturbation theory with a field and Allen–Feldman sums in our DFT code (100 atoms): 2,805 s on 16 vCPUs (AMD EPYC)."]}